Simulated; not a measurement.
{"formula": "V3Ge", "space_group": "Pm-3n", "property": "electric field gradients and quadrupole couplings", "method": {"name": "r²SCAN", "program": "dft", "known_error": "In our tests on 74 crystals, none a known magnet or with a U, 83 quadrupole couplings lay typically 10% from the measured ones, but small ones can be far off, and in four salts with nearly degenerate d orbitals Fe's Mössbauer splittings were mostly 1.6 to 3 times too large."}, "notes": ["The gradients are for atoms at rest. Vzz is the tensor's principal value of largest size. A coupling is the size of eQVzz/h, for the isotope's tabulated quadrupole moment Q (Stone, IAEA, INDC(NDS)-0833, 2021).", "The gradients are those of the magnetic state, whose order, uneven filling of the orbitals or slight distortion can give a site a gradient or an asymmetry that the structure's symmetry forbids. Where it makes a site's atoms differ, the largest is given. An NQR line leaves out the hyperfine field of that order, which would split it."], "caution": "The crystal's structure or ground state is in some doubt; see the notes after the results.", "values": {"sites": {"V": {"Vzz_1e21_V_per_m2": 0.9, "asymmetry": 0.0, "Vzz_axis": "along ⟨100⟩ (towards a neighbouring V)", "isotope": "51V", "quadrupole_coupling_size_MHz": 1.13, "highest_NQR_line_MHz": 0.242}, "Ge": {"Vzz_1e21_V_per_m2": 0.0}}}, "structure": {"cell": {"a": 4.735}, "sites": [["V", "6c", 0.25, 0, 0.5], ["Ge", "2a", 0, 0, 0]], "relaxed_in": "r²SCAN", "starting_structure": "a measured one from the Crystallography Open Database"}, "ground_state": {"method": "r²SCAN", "program": "dft", "energy_above_hull_meV_per_atom": 0, "magnetic_order": "ferromagnetic", "kind_of_order_is_decided_in_this_method": false}, "notes_on_the_results": {"notes": ["By Löwdin's projections, V's d orbitals hold 4.05 electrons, and dxy + dx²−y² − (dxz + dyz)/2 − dz² is −0.11, with z along the axis of Vzz. These counts move charge from anions to cations, so they compare only between sites with like neighbours, and to about 0.03 electron. A positive imbalance makes Vzz more positive, but uneven p orbitals, which aren't counted, often outweigh it.", "The remaining notes are on the crystal's structure and ground state.", "The magnetic order is undecided, since the lowest states are too close to rank with confidence. DFT often gives a metal weak moments that the real one lacks, so this one's may not be real."]}, "run_times": {"this_property": ["r²SCAN single point with electric field gradients (8 atoms, 3,456 k-points, spin-polarised): 21 s on 16 vCPUs (AMD EPYC).", "r²SCAN single point with electric field gradients (8 atoms, 2,048 k-points, spin-polarised): 27 s on 4 vCPUs (AMD EPYC).", "r²SCAN single point (8 atoms, 864 k-points, spin-polarised): 32 s on 4 vCPUs (AMD EPYC).", "Together these used 9.5 vCPU-minutes."]}}